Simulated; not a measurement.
{"series": "Binding of L, with a charge of 0, to give Fe(II) with 1 × L, at a net charge of +2", "what_changes": "the ligand L", "about": "These values are gathered from the members' own records, and the series may have further members that aren't given here. A pair of members is compared in the methods that have both. The methods disagree on it if two put it in opposite orders, each by more than any stated margin, and it's otherwise too close to tell if one is within that margin. Signs are counted likewise. A percentage is null where the mean size is within the margin. Agreement between methods doesn't show that they're right.", "quantities": [{"quantity": "log₁₀ K of binding, with 12 outer waters", "methods_and_checks": ["Single points in def2-TZVPD and SMD water, with any CCSD(T) in a local approximation (DLPNO) and near its basis limit, on B3LYP-D4's structures and vibrations of the lowest forms that a learned potential proposed, at 25 °C. Any CCSD(T) has ωB97M-V's outer waters. All methods share their arrangements, which scatter by about 6 kJ/mol a solute, so small differences between members may be chance. Against 553 binding constants that were measured, or follow from measured constants, ωB97M-V's values with 12 outer waters were 2.5 powers of ten off on average (50% of their mean size), with a mean error of +1.8. The other methods' average misses were: PBE0-D3(BJ) 3.3, r²SCAN-D4 2.9, CCSD(T) 2.5 (on 131). Between like-charged cases that differ only in the ion or the ligand, the 2741 changes were off by 67% of their measured mean size, and 92% of the 1754 of a power of ten or more had the right sign. Within one oxidation state, the 2708 changes were off by 67% of their measured mean size, and 92% of the 1736 of a power of ten or more had the right sign. The check of ωB97M-V, whose marks were 2 powers of ten, 50% and 85%, was missed."], "members": [{"member": "1,2,4-triazole, as C₂H₃N₃", "note": "[Fe(H₂O)₆]²⁺ + C₂H₃N₃ ⇌ [Fe(C₂H₃N₃)(H₂O)₅]²⁺ + H₂O.", "ωB97M-V": 3.7, "PBE0-D3(BJ)": 4.0, "r²SCAN-D4": 3.9}, {"member": "ammonia, as NH₃", "note": "[Fe(H₂O)₆]²⁺ + NH₃ ⇌ [Fe(NH₃)(H₂O)₅]²⁺ + H₂O.", "ωB97M-V": 3.7, "PBE0-D3(BJ)": 4.3, "r²SCAN-D4": 3.6}, {"member": "benzotriazole, as C₆H₅N₃", "note": "[Fe(H₂O)₆]²⁺ + C₆H₅N₃ ⇌ [Fe(C₆H₅N₃)(H₂O)₅]²⁺ + H₂O.", "ωB97M-V": 0.7, "PBE0-D3(BJ)": 0.7, "r²SCAN-D4": 0.8}, {"member": "ethanolamine, as C₂H₇NO", "note": "[Fe(H₂O)₆]²⁺ + C₂H₇NO ⇌ [Fe(C₂H₇NO)(H₂O)₄]²⁺ + 2 H₂O.", "ωB97M-V": 5.5, "PBE0-D3(BJ)": 6.3, "r²SCAN-D4": 5.4}, {"member": "ethylenediamine, as C₂H₈N₂", "note": "[Fe(H₂O)₆]²⁺ + C₂H₈N₂ ⇌ [Fe(C₂H₈N₂)(H₂O)₄]²⁺ + 2 H₂O. Its record lists a doubt.", "ωB97M-V": 8.3, "PBE0-D3(BJ)": 9.7, "r²SCAN-D4": 8.2}, {"member": "hydroxylamine, as NH₂OH", "note": "[Fe(H₂O)₆]²⁺ + NH₂OH ⇌ [Fe(NH₂OH)(H₂O)₅]²⁺ + H₂O.", "ωB97M-V": 4.9, "PBE0-D3(BJ)": 5.6, "r²SCAN-D4": 5.8}, {"member": "imidazole, as C₃H₄N₂", "note": "[Fe(H₂O)₆]²⁺ + C₃H₄N₂ ⇌ [Fe(C₃H₄N₂)(H₂O)₅]²⁺ + H₂O.", "ωB97M-V": 4.6, "PBE0-D3(BJ)": 3.9, "r²SCAN-D4": 4.5}, {"member": "pyrazole, as C₃H₄N₂", "note": "[Fe(H₂O)₆]²⁺ + C₃H₄N₂ ⇌ [Fe(C₃H₄N₂)(H₂O)₅]²⁺ + H₂O.", "ωB97M-V": 2.6, "PBE0-D3(BJ)": 3.0, "r²SCAN-D4": 2.8}], "agreement": {"margin": 0.5, "all methods": {"on_each_member's_sign": {"agree": 8, "disagree": 0}, "on_each_pair's_order": {"agree": 23, "disagree": 0, "too_close_to_tell": 5}}, "PBE0-D3(BJ) against ωB97M-V": {"on_each_member's_sign": {"agree": 8, "disagree": 0}, "on_each_pair's_order": {"agree": 24, "disagree": 0, "too_close_to_tell": 4}, "mean_difference": 0.437, "mean_absolute_difference_as_percent_of_the_mean_size": 14.4, "mean_absolute_difference_in_changes_between_members_as_percent_of_their_mean_size": 27.8}, "r²SCAN-D4 against ωB97M-V": {"on_each_member's_sign": {"agree": 8, "disagree": 0}, "on_each_pair's_order": {"agree": 25, "disagree": 0, "too_close_to_tell": 3}, "mean_difference": 0.125, "mean_absolute_difference_as_percent_of_the_mean_size": 5.3, "mean_absolute_difference_in_changes_between_members_as_percent_of_their_mean_size": 13.3}}}, {"quantity": "log₁₀ K of binding, with no outer waters", "methods_and_checks": ["Single points in def2-TZVPD and SMD water, with any CCSD(T) in a local approximation (DLPNO) and near its basis limit, on B3LYP-D4's structures and vibrations of the lowest forms that a learned potential proposed, at 25 °C. Each species' form was chosen by ωB97M-V, allowing for outer waters, and so needn't be its lowest without them, or in another method. Against 553 binding constants that were measured, or follow from measured constants, ωB97M-V's values with no outer waters were 9.3 powers of ten off on average (185% of their mean size), with a mean error of +9.3. The other methods' average misses were: PBE0-D3(BJ) 10.0, r²SCAN-D4 10.1, LC-ωPBE-D3(BJ) 10.4, CCSD(T) 9.1 (on 188). Between like-charged cases that differ only in the ion or the ligand, the 2741 changes were off by 121% of their measured mean size, and 93% of the 1754 of a power of ten or more had the right sign. Within one oxidation state, the 2708 changes were off by 120% of their measured mean size, and 93% of the 1736 of a power of ten or more had the right sign. The check of ωB97M-V, whose marks were 2 powers of ten, 50% and 85%, was missed."], "members": [{"member": "1,2,4-triazole, as C₂H₃N₃", "note": "[Fe(H₂O)₆]²⁺ + C₂H₃N₃ ⇌ [Fe(C₂H₃N₃)(H₂O)₅]²⁺ + H₂O.", "ωB97M-V": 1.7, "PBE0-D3(BJ)": 2.1, "r²SCAN-D4": 1.6, "LC-ωPBE-D3(BJ)": 2.7}, {"member": "ammonia, as NH₃", "note": "[Fe(H₂O)₆]²⁺ + NH₃ ⇌ [Fe(NH₃)(H₂O)₅]²⁺ + H₂O.", "ωB97M-V": 4.5, "PBE0-D3(BJ)": 5.2, "r²SCAN-D4": 4.8, "LC-ωPBE-D3(BJ)": 5.4}, {"member": "benzotriazole, as C₆H₅N₃", "note": "[Fe(H₂O)₆]²⁺ + C₆H₅N₃ ⇌ [Fe(C₆H₅N₃)(H₂O)₅]²⁺ + H₂O.", "ωB97M-V": -0.1, "PBE0-D3(BJ)": 0.6, "r²SCAN-D4": 0.3, "LC-ωPBE-D3(BJ)": 1.0}, {"member": "ethanolamine, as C₂H₇NO", "note": "[Fe(H₂O)₆]²⁺ + C₂H₇NO ⇌ [Fe(C₂H₇NO)(H₂O)₄]²⁺ + 2 H₂O.", "ωB97M-V": 5.7, "PBE0-D3(BJ)": 6.2, "r²SCAN-D4": 5.7, "LC-ωPBE-D3(BJ)": 7.2}, {"member": "ethylenediamine, as C₂H₈N₂", "note": "[Fe(H₂O)₆]²⁺ + C₂H₈N₂ ⇌ [Fe(C₂H₈N₂)(H₂O)₄]²⁺ + 2 H₂O. Its record lists a doubt.", "ωB97M-V": 10.2, "PBE0-D3(BJ)": 11.4, "r²SCAN-D4": 10.5, "LC-ωPBE-D3(BJ)": 12.7}, {"member": "hydroxylamine, as NH₂OH", "note": "[Fe(H₂O)₆]²⁺ + NH₂OH ⇌ [Fe(NH₂OH)(H₂O)₅]²⁺ + H₂O.", "ωB97M-V": 1.1, "PBE0-D3(BJ)": 2.0, "r²SCAN-D4": 2.5, "LC-ωPBE-D3(BJ)": 1.9}, {"member": "imidazole, as C₃H₄N₂", "note": "[Fe(H₂O)₆]²⁺ + C₃H₄N₂ ⇌ [Fe(C₃H₄N₂)(H₂O)₅]²⁺ + H₂O.", "ωB97M-V": 2.8, "PBE0-D3(BJ)": 3.3, "r²SCAN-D4": 2.8, "LC-ωPBE-D3(BJ)": 3.8}, {"member": "pyrazole, as C₃H₄N₂", "note": "[Fe(H₂O)₆]²⁺ + C₃H₄N₂ ⇌ [Fe(C₃H₄N₂)(H₂O)₅]²⁺ + H₂O.", "ωB97M-V": 1.5, "PBE0-D3(BJ)": 2.2, "r²SCAN-D4": 1.7, "LC-ωPBE-D3(BJ)": 2.5}], "agreement": {"margin": 0.5, "all methods": {"on_each_member's_sign": {"agree": 7, "disagree": 0, "too_close_to_tell": 1}, "on_each_pair's_order": {"agree": 24, "disagree": 2, "too_close_to_tell": 2}}, "PBE0-D3(BJ) against ωB97M-V": {"on_each_member's_sign": {"agree": 7, "disagree": 0, "too_close_to_tell": 1}, "on_each_pair's_order": {"agree": 25, "disagree": 0, "too_close_to_tell": 3}, "mean_difference": 0.7, "mean_absolute_difference_as_percent_of_the_mean_size": 20.3, "mean_absolute_difference_in_changes_between_members_as_percent_of_their_mean_size": 7.8}, "r²SCAN-D4 against ωB97M-V": {"on_each_member's_sign": {"agree": 7, "disagree": 0, "too_close_to_tell": 1}, "on_each_pair's_order": {"agree": 24, "disagree": 1, "too_close_to_tell": 3}, "mean_difference": 0.313, "mean_absolute_difference_as_percent_of_the_mean_size": 9.8, "mean_absolute_difference_in_changes_between_members_as_percent_of_their_mean_size": 12.8}, "LC-ωPBE-D3(BJ) against ωB97M-V": {"on_each_member's_sign": {"agree": 7, "disagree": 0, "too_close_to_tell": 1}, "on_each_pair's_order": {"agree": 26, "disagree": 0, "too_close_to_tell": 2}, "mean_difference": 1.23, "mean_absolute_difference_as_percent_of_the_mean_size": 35.5, "mean_absolute_difference_in_changes_between_members_as_percent_of_their_mean_size": 14.4}}}, {"quantity": "the product's shortest bond from the centre to that ligand, in Å", "methods_and_checks": ["B3LYP-D4 in C-PCM water, with no outer waters. Each species' form was chosen by ωB97M-V, allowing for outer waters, and so needn't be its lowest without them, or in another method."], "members": [{"member": "1,2,4-triazole, as C₂H₃N₃", "note": "In [Fe(C₂H₃N₃)(H₂O)₅]²⁺.", "B3LYP-D4": 2.132}, {"member": "ammonia, as NH₃", "note": "In [Fe(NH₃)(H₂O)₅]²⁺.", "B3LYP-D4": 2.146}, {"member": "benzotriazole, as C₆H₅N₃", "note": "In [Fe(C₆H₅N₃)(H₂O)₅]²⁺.", "B3LYP-D4": 2.147}, {"member": "ethanolamine, as C₂H₇NO", "note": "In [Fe(C₂H₇NO)(H₂O)₄]²⁺.", "B3LYP-D4": 2.161}, {"member": "ethylenediamine, as C₂H₈N₂", "note": "In [Fe(C₂H₈N₂)(H₂O)₄]²⁺.", "B3LYP-D4": 2.182}, {"member": "hydroxylamine, as NH₂OH", "note": "In [Fe(NH₂OH)(H₂O)₅]²⁺.", "B3LYP-D4": 2.026}, {"member": "imidazole, as C₃H₄N₂", "note": "In [Fe(C₃H₄N₂)(H₂O)₅]²⁺.", "B3LYP-D4": 2.109}, {"member": "pyrazole, as C₃H₄N₂", "note": "In [Fe(C₃H₄N₂)(H₂O)₅]²⁺.", "B3LYP-D4": 2.111}]}]}